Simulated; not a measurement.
{"formula": "SrWO4", "space_group": "I4_1/a", "property": "an insulator's gap by self-consistent GW, the same whatever the starting functional", "method": {"name": "QSGW, starting from the crystal as relaxed in r²SCAN", "program": "VASP 6.6.1; our DFT code", "as_run": ["QSGW, by VASP on top of our DFT code's G₀W₀, on the structure that r²SCAN relaxed in our DFT code, without spin–orbit coupling or phonons. Starting from HSE06, the levels and orbitals are iterated in both G and the screening."], "by_quantity": ["band gap, least direct gap: QSGW"], "in_general": "Quasiparticle self-consistent GW iterates the levels and orbitals until they reproduce themselves, so it doesn't depend on the starting functional. Its screening lacks the attraction between electrons and holes and is too weak, so its gaps were 0.55 eV wider than measured ones on average over 154 crystals (Großmann and colleagues, 2025). Spin–orbit coupling and phonons, which both narrow gaps, are left out. Our DFT code calculates the first step and VASP the further cycles. Our own scripts extrapolate the first step in plane waves and k-points, add the cycles' change, corrected for their coarse mesh, and interpolate onto denser bands."}, "notes": ["QSGW, by VASP on top of our DFT code's G₀W₀, on the structure that r²SCAN relaxed in our DFT code, without spin–orbit coupling or phonons. Starting from HSE06, the levels and orbitals are iterated in both G and the screening."], "caution": "Some of these results are doubtful; see the notes after them.", "values": {"band_gap_by_QSGW_in_eV": 8.24, "least_direct_gap_by_QSGW_in_eV": 8.24}, "structure": {"origin_choice": 2, "cell": {"a": 5.431, "c": 11.93}, "sites": [["Sr", "4a", 0, 0.25, 0.125], ["W", "4b", 0, 0.25, 0.625], ["O", "16f", 0.1411, 0.015, 0.7076]], "relaxed_in": "r²SCAN", "starting_structure": "a calculated one from the Materials Project"}, "notes_on_the_results": {"notes": ["Band gap by QSGW: 8.24 eV, direct, at Γ. Other k-points, in another valley or along a flat band, lie so near an edge in energy that whether the gap is direct is too close to tell. Taken at face value, the valence band is 0.02 eV lower at a point near k = (0, 0, 0.5) than at Γ, and the conduction band is 0.02 eV higher at a point near k = (0, 0, 0.5) than at Γ. Here k is in the reciprocal axes of the conventional cell.", "Between the two edge states HSE06 gives a gap of 6.07 eV, one step of GW from it gives 7.40 and QSGW gives 8.24.", "Spin–orbit coupling narrows r²SCAN's gap by 0.05 eV, which isn't included."], "on_the_method": {"caveats": ["The numerical error is about ±0.11 eV, its largest part from the first step's extrapolations."], "uncertainty_of_the_calculation": {"band gap": "0.11 eV"}}}, "run_times": {"this_calculation": ["Our DFT code, G₀W₀@HSE06 quasiparticle energies with their ground state (12 atoms, 16 k-points, 448 bands, 100 eV screening cutoff): 79 s on 4 vCPUs (Intel Xeon).", "Our DFT code, G₀W₀@HSE06 quasiparticle energies with their ground state (12 atoms, 32 k-points, 448 bands, 100 eV screening cutoff): 19 s on 16 vCPUs (AMD EPYC).", "Our DFT code, G₀W₀@r²SCAN quasiparticle energies with their ground state, 3 runs (12 atoms, 4 k-points): from 15 s (448 bands, 100 eV screening cutoff) to 55 s (909 bands, 165 eV screening cutoff) on 4 vCPUs (Intel Xeon), summing to 99 s.", "Our DFT code, G₀W₀@r²SCAN quasiparticle energies with their ground state (12 atoms, 4 k-points, 1,737 bands, 260 eV screening cutoff): 23 s on 16 vCPUs (Intel Xeon).", "Our DFT code, r²SCAN single point with band energies (12 atoms, 75 k-points, bands at 5 k-points): 11 s on 4 vCPUs (Intel Xeon).", "Our DFT code, r²SCAN+SOC single point with band energies (12 atoms, 75 k-points, with a search for the band edges over many further k-points): 35 s on 16 vCPUs (Intel Xeon)."]}}